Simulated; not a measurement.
{"formula": "Ca6Sb2PS", "space_group": "P2_1/c", "property": "orbital make-up of the electronic states", "method": {"name": "r²SCAN+rVV10, with Löwdin's projections of the states", "program": "our DFT code", "known_error": "In our tests on 61 crystals, our DFT code and VASP agreed within 0.05 eV on a centre and 1 point on a share nine times in ten, but another choice of orbitals often changes a share by 10 to 60% of itself, and typically moves a centre by 0.1 eV, or by 0.3 for an early metal's d and 0.7 for a metal's p."}, "notes": ["Our DFT code projects the states on free atoms' orbitals, made orthogonal by Löwdin's method, and our own script averages over energy, so counts and shares are approximate.", "A shell's centre is the mean energy of the middle 80% of its filled states, over all its element's atoms, and its marks are the means around their 10% and 90% points. Its count includes its share of the bonds, so a formally empty shell has one too.", "Energies are from the Fermi level, and states are counted down to −17 eV. A shell may have gaps between its marks, so its centre is a mean and needn't be a level. Weight in a distant band can pull a mark far out, and the centre too.", "Densities of states are of both spins, and are converged to about 5%, except beside narrow peaks and in dips. Those at the Fermi level are averaged over about 0.1 eV, so beside a steep edge they take in its tail.", "The rest of the states lies in shells that aren't named, such as most elements' outer s, or in no orbital, as between the atoms. Most metals' empty p shells aren't projected on, so their neighbours' counts and shares take in part of that weight.", "The empty d shell of Ca is projected on for the shares, and not for the counts.", "The d shell of Ca is wide enough to take in part of the neighbours' states, so its weight at the Fermi level can be too high.", "These states are calculated without spin–orbit coupling, which would split Sb 5p."], "caution": "The crystal's structure or ground state is in some doubt; see the notes after the results.", "structure": {"cell": {"a": 7.128, "b": 8, "c": 12.55, "beta": 124.53}, "sites": [["Ca", "4e", 0.1271, 0.0448, 0.2492], ["Ca", "4e", 0.2375, 0.6943, 0.058], ["Ca", "4e", 0.3786, 0.1875, 0.0596], ["Sb", "4e", 0.285, 0.091, 0.7476], ["P", "2a", 0, 0, 0], ["S", "2d", 0.5, 0, 0.5]], "relaxed_in": "r²SCAN+rVV10", "starting_structure": "a calculated one from the Alexandria database"}, "values": {"filled_shells": {"Sb 5s": {"electrons_per_atom": 1.8, "centre_eV": -9.54, "lower_mark_eV": -9.6, "upper_mark_eV": -8.9}, "Sb 5p": {"electrons_per_atom": 4.9, "centre_eV": -2.61, "lower_mark_eV": -3.7, "upper_mark_eV": -1.9}, "P 3p": {"electrons_per_atom": 5.0, "centre_eV": -2.75, "lower_mark_eV": -3.6, "upper_mark_eV": -1.8}, "S 3p": {"electrons_per_atom": 5.4, "centre_eV": -4.77, "lower_mark_eV": -5.0, "upper_mark_eV": -3.4}}, "states_at_the_fermi_level_per_eV_per_atom": 0.21, "mean_states_per_eV_per_atom_in_ranges_from_the_fermi_level": {"−1.5 to 0 eV": 0.066, "−0.3 to 0 eV": 0.3, "0 to 0.3 eV": 0.28, "0 to 1.5 eV": 0.71}, "shares_at_the_fermi_level_percent": {"Ca 3d": 68, "Sb 5p": 5, "P 3p": 1, "Sb 5s": 1, "S 3p": 1, "the rest": 24}, "states_at_the_fermi_level_per_eV_per_atom_of_its_element": {"Ca 3d": 0.24, "Sb 5s": 0.009, "Sb 5p": 0.059, "P 3p": 0.024, "S 3p": 0.012}}, "ground_state": {"method": "r²SCAN+rVV10", "program": "our DFT code", "energy_above_hull_meV_per_atom": 110, "magnetic_order": "ferromagnetic", "kind_of_order_is_decided_in_this_method": false}, "notes_on_the_results": {"notes": ["Within 1.5 eV of the Fermi level the density of states, per eV and atom and averaged over about 0.1 eV, is highest (0.97) at +1.30 eV. Unaveraged, it is under 0.002, as in a gap or a very light band, from about −1.56 to −0.51 eV.", "The remaining notes are on the crystal's structure and ground state.", "DFT often gives a metal weak moments that the real one lacks, so this one's may not be real."]}, "run_times": {"this_property": ["Our DFT code, r²SCAN+rVV10 single point with density of states, 2 runs (20 atoms, 100 k-points, 567-point k-mesh for the density of states, spin-polarised): 10 to 13 min each on 16 vCPUs (Intel Xeon).", "Of these, the runs added for the analysis of the shells (methods run: r²SCAN+rVV10) used 3.4 vCPU-hours.", "Of these, the runs added for the analysis of the Fermi level (methods run: r²SCAN+rVV10) used 2.8 vCPU-hours.", "A calculation may also rest on runs that weren't added for it."]}}